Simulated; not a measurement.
{"formula": "Zr2AlN", "space_group": "P6_3/mmc", "property": "plasma frequency and Fermi velocity", "method": {"name": "r²SCAN", "program": "The DFT code and BoltzTraP2 26.3.1", "known_error": "In our tests on 28 metals, its plasma frequencies missed the measured ones by 13% in the median and were mostly too high, most of all in the magnets Fe and FeSn, at 1.7 and 2.6 times the measured."}, "notes": ["BoltzTraP2 interpolated the bands from 15974 irreducible k-points. The sums over the Fermi surface are at 300 K, without spin–orbit coupling. The plasma frequency is Drude's, unscreened. All electrons are taken to have one mean free path λ, which isn't calculated. Correlations that make electrons heavier are left out."], "values": {"plasma_frequency_eV": 4.11, "rms_fermi_velocity_1e5_m_per_s": 5.33, "resistivity_times_mean_free_path_1e-16_ohm_m2": 16.1, "lowest_plasma_frequency_eV": 3.77, "highest_plasma_frequency_eV": 4.27, "resistivity_times_mean_free_path_along_best_axis_1e-16_ohm_m2": 15.8, "resistivity_times_mean_free_path_along_worst_axis_1e-16_ohm_m2": 16.6}, "structure": {"cell": {"a": 3.244, "c": 14.398}, "sites": [["Zr", "4f", "1/3", "2/3", 0.5888], ["Al", "2c", "1/3", "2/3", 0.25], ["N", "2a", 0, 0, 0]], "relaxed_in": "r²SCAN", "starting_structure": "a calculated one from the Materials Project"}, "ground_state": {"method": "r²SCAN", "program": "dft", "energy_above_hull_meV_per_atom": 57, "magnetic_order": "none"}, "notes_on_the_results": {"notes": ["The plasma frequency is 4.27 eV in the ab plane and 3.77 along c, with a root mean square of 4.11.", "The resistivity times λ is 15.8 × 10⁻¹⁶ Ω m² in the ab plane and 16.6 along c, with a harmonic mean of 16.1."]}, "run_times": {"this_property": ["r²SCAN single point with band energies, 2 runs (8 atoms, 432 k-points): 6 s (bands at 72 k-points) and 13 s (bands at 132 k-points) on 4 vCPUs (AMD EPYC).", "r²SCAN single point with band energies, 19 runs (8 atoms, 432 k-points): from 7 s (bands at 320 k-points) to 22 s (bands at 2,030 k-points) on 16 vCPUs (AMD EPYC), summing to 4.3 min.", "BoltzTraP2, band interpolation and Boltzmann transport, 5 runs (8 atoms, 6 bands): from 6 s (72 irreducible k-points) to 35 s (2,030 irreducible k-points) on 4 vCPUs (AMD EPYC), summing to 62 s.", "BoltzTraP2, band interpolation and Boltzmann transport, 2 runs (8 atoms, 6 bands): 3.0 min (5,740 irreducible k-points) and 35 min (15,974 irreducible k-points) on 32 vCPUs (AMD EPYC).", "Together these used 21 vCPU-hours."]}}